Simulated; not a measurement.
{"series": "Core levels after adsorption of H2O on the bare (100) faces of group IV", "what_changes": "the crystal", "about": "These values are gathered from the members' own records, and the series may have further members that aren't given here. A pair of members is compared in the methods that have both. The methods disagree on it if two put it in opposite orders, each by more than any stated margin, and it's otherwise too close to tell if one is within that margin. Signs are counted likewise. A percentage is null where the mean size is within the margin. Agreement between methods doesn't show that they're right.", "quantities": [{"quantity": "O 1s binding energy from the clean face's vacuum level, in eV", "methods_and_checks": ["Plane-wave PAW DFT in VASP 6.6.1, as the difference of total energies with and without a core hole, corrected on a surface for the hole's periodic images. Each functional takes the same structure, which r²SCAN+rVV10 in our DFT code relaxed, mostly from a learned potential's proposal. Each element's binding energies are tied to one measured line, so the functionals' agreement on their size shows little, and it's their changes between members that test them. The runs have a frozen core, and on our test molecules r²SCAN's 2p shifts of Al, Si, P and S were on average 6 to 7% larger than all-electron PySCF's, by up to 0.6 eV, and some metals' were off by as large a share or more. A small shift whose initial- and final-state parts nearly cancel can be off by a larger one. A member with unlike atoms of an element gives the sort that its note names. Unless the quantity names an element, that atom can be of another element from one member to the next, as the one that binds comes first. Outside metals each face has its own zero, its vacuum level, so a change of binding energy between faces includes that of their potentials, and spectra wouldn't show it as it stands. Members can differ in their site and coverage, and their own records have the known errors."], "members": [{"member": "bare Si(100), with buckled dimers (p(2×2))", "note": "1s of O in H2O, bonded to 2 H, and to Si of the surface", "r²SCAN": 540.01, "HSE06": 540.0, "PBEsol": 539.79}, {"member": "bare Si₀.₅Ge₀.₅(100), with buckled dimers (p(2×2))", "note": "1s of O in H2O, bonded to 2 H, and to Si of the surface", "r²SCAN": 539.9, "HSE06": 539.85, "PBEsol": 539.66}, {"member": "bare Ge(100), with buckled dimers (p(2×2))", "note": "1s of O in H2O, bonded to 2 H, and to Ge of the surface", "r²SCAN": 539.1, "HSE06": 539.06, "PBEsol": 538.91}], "agreement": {"margin": 0.1, "all methods": {"on_each_member's_sign": {"agree": 3, "disagree": 0}, "on_each_pair's_order": {"agree": 3, "disagree": 0}}, "HSE06 against r²SCAN": {"on_each_member's_sign": {"agree": 3, "disagree": 0}, "on_each_pair's_order": {"agree": 3, "disagree": 0}, "mean_difference": -0.0333, "mean_absolute_difference_as_percent_of_the_mean_size": 0.0, "mean_absolute_difference_in_changes_between_members_as_percent_of_their_mean_size": 4.4}, "PBEsol against r²SCAN": {"on_each_member's_sign": {"agree": 3, "disagree": 0}, "on_each_pair's_order": {"agree": 3, "disagree": 0}, "mean_difference": -0.217, "mean_absolute_difference_as_percent_of_the_mean_size": 0.0, "mean_absolute_difference_in_changes_between_members_as_percent_of_their_mean_size": 5.5}}}, {"quantity": "shift from free H2O's O bonded to 2 H, in eV", "methods_and_checks": ["Plane-wave PAW DFT in VASP 6.6.1, as the difference of total energies with and without a core hole, corrected on a surface for the hole's periodic images. Each functional takes the same structure, which r²SCAN+rVV10 in our DFT code relaxed, mostly from a learned potential's proposal. Each element's binding energies are tied to one measured line, so the functionals' agreement on their size shows little, and it's their changes between members that test them. The runs have a frozen core, and on our test molecules r²SCAN's 2p shifts of Al, Si, P and S were on average 6 to 7% larger than all-electron PySCF's, by up to 0.6 eV, and some metals' were off by as large a share or more. A small shift whose initial- and final-state parts nearly cancel can be off by a larger one. A member with unlike atoms of an element gives the sort that its note names. Unless the quantity names an element, that atom can be of another element from one member to the next, as the one that binds comes first. Outside metals each face has its own zero, its vacuum level, so a change of binding energy between faces includes that of their potentials, and spectra wouldn't show it as it stands. Members can differ in their site and coverage, and their own records have the known errors."], "members": [{"member": "bare Si(100), with buckled dimers (p(2×2))", "note": "1s of O in H2O, bonded to 2 H, and to Si of the surface; counted from free H2O's O bonded to 2 H", "r²SCAN": 0.11, "HSE06": 0.1, "PBEsol": -0.11}, {"member": "bare Si₀.₅Ge₀.₅(100), with buckled dimers (p(2×2))", "note": "1s of O in H2O, bonded to 2 H, and to Si of the surface; counted from free H2O's O bonded to 2 H", "r²SCAN": 0.0, "HSE06": -0.05, "PBEsol": -0.24}, {"member": "bare Ge(100), with buckled dimers (p(2×2))", "note": "1s of O in H2O, bonded to 2 H, and to Ge of the surface; counted from free H2O's O bonded to 2 H", "r²SCAN": -0.8, "HSE06": -0.84, "PBEsol": -0.99}], "agreement": {"margin": 0.1, "all methods": {"on_each_member's_sign": {"agree": 1, "disagree": 1, "too_close_to_tell": 1}, "on_each_pair's_order": {"agree": 3, "disagree": 0}}, "HSE06 against r²SCAN": {"on_each_member's_sign": {"agree": 1, "disagree": 0, "too_close_to_tell": 2}, "on_each_pair's_order": {"agree": 3, "disagree": 0}, "mean_difference": -0.0333, "mean_absolute_difference_as_percent_of_the_mean_size": 11.0, "mean_absolute_difference_in_changes_between_members_as_percent_of_their_mean_size": 4.4}, "PBEsol against r²SCAN": {"on_each_member's_sign": {"agree": 1, "disagree": 1, "too_close_to_tell": 1}, "on_each_pair's_order": {"agree": 3, "disagree": 0}, "mean_difference": -0.217, "mean_absolute_difference_as_percent_of_the_mean_size": 71.4, "mean_absolute_difference_in_changes_between_members_as_percent_of_their_mean_size": 5.5}}}, {"quantity": "shift from the substrate's own line, of a surface atom that the species has changed, in eV", "methods_and_checks": ["Plane-wave PAW DFT in VASP 6.6.1, as the difference of total energies with and without a core hole, corrected on a surface for the hole's periodic images. Each functional takes the same structure, which r²SCAN+rVV10 in our DFT code relaxed, mostly from a learned potential's proposal. Each element's binding energies are tied to one measured line, so the functionals' agreement on their size shows little, and it's their changes between members that test them. The runs have a frozen core, and on our test molecules r²SCAN's 2p shifts of Al, Si, P and S were on average 6 to 7% larger than all-electron PySCF's, by up to 0.6 eV, and some metals' were off by as large a share or more. A small shift whose initial- and final-state parts nearly cancel can be off by a larger one. A member with unlike atoms of an element gives the sort that its note names. Unless the quantity names an element, that atom can be of another element from one member to the next, as the one that binds comes first. Outside metals each face has its own zero, its vacuum level, so a change of binding energy between faces includes that of their potentials, and spectra wouldn't show it as it stands. Members can differ in their site and coverage, and their own records have the known errors."], "members": [{"member": "bare Si(100), with buckled dimers (p(2×2))", "note": "2p3/2 of surface Si bonded to 3 Si, and to O of the species", "r²SCAN": 0.98, "HSE06": 1.02, "PBEsol": 0.9}, {"member": "bare Si₀.₅Ge₀.₅(100), with buckled dimers (p(2×2))", "note": "2p3/2 of surface Si bonded to 2 Si and Ge, and to O of the species", "r²SCAN": 0.85, "HSE06": 0.91, "PBEsol": 0.77}, {"member": "bare Ge(100), with buckled dimers (p(2×2))", "note": "3d5/2 of surface Ge bonded to 3 Ge, and to O of the species", "r²SCAN": 0.49, "HSE06": 0.56, "PBEsol": 0.43}], "agreement": {"margin": 0.1, "all methods": {"on_each_member's_sign": {"agree": 3, "disagree": 0}, "on_each_pair's_order": {"agree": 3, "disagree": 0}}, "HSE06 against r²SCAN": {"on_each_member's_sign": {"agree": 3, "disagree": 0}, "on_each_pair's_order": {"agree": 3, "disagree": 0}, "mean_difference": 0.0567, "mean_absolute_difference_as_percent_of_the_mean_size": 7.3, "mean_absolute_difference_in_changes_between_members_as_percent_of_their_mean_size": 6.1}, "PBEsol against r²SCAN": {"on_each_member's_sign": {"agree": 3, "disagree": 0}, "on_each_pair's_order": {"agree": 3, "disagree": 0}, "mean_difference": -0.0733, "mean_absolute_difference_as_percent_of_the_mean_size": 9.5, "mean_absolute_difference_in_changes_between_members_as_percent_of_their_mean_size": 4.1}}}]}